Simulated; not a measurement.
{"formula": "RhSi2", "space_group": "Cmce", "property": "optical response and colour of a metal", "method": {"name": "r²SCAN", "program": "dft", "known_error": "In our tests on 21 metals, its reflectance near 633 nm missed the measured one by 4 percentage points in the median, but by 19 to 28 in copper, TiN and AuAl₂, and in an earlier test by 38 in VN."}, "notes": ["The spectrum is that of independent particles, without local fields or spin–orbit coupling. The free electrons' damping isn't calculated, but taken as 0.1 eV. The transitions between bands are smeared by 0.1 eV, and their lifetimes, which would smooth peaks and dips, are left out.", "A reflectance is a flat surface's at normal incidence, and the colour is that of its mirror reflection in daylight. They and ε are means over polarisations. The film is free-standing and has that mean ε, and the sunlight is AM1.5G. The sphere is far smaller than the wavelength, and a value for a range is a mean over photon energy. The dip is the lowest clear local minimum from 390 to 750 nm, and its place is only rough.", "The lowest plasmon is taken as the first energy at which ε₁ rises through zero with an ε₂ under 2, or under 5 if that zero is sharp. The strongest peak of energy loss can lie far higher. Over 8 eV ε₁ often grazes zero, so the plasmon can be many eV wide, and another zero could have counted. Its energy hasn't been tested against measurement."], "structure": {"cell": {"a": 11.128, "b": 5.578, "c": 5.582}, "sites": [["Rh", "8d", 0.1207, 0, 0], ["Si", "8e", 0.25, 0.2466, 0.25], ["Si", "8f", 0, 0.1506, 0.3499]], "relaxed_in": "r²SCAN", "starting_structure": "a guess, made by putting other elements into another crystal's structure, and relaxing or resizing it with learned potentials"}, "values": {"unscreened_plasma_energy_of_free_electrons_eV": 4.28, "least_unscreened_plasma_energy_over_polarisations_eV": 2.11, "polarisation_of_plasmon_and_onset": "along c", "lowest_plasmon_eV": 21.16, "interband_onset_eV": null, "reflectance_percent": {"450 nm": 35, "550 nm": 39, "633 nm": 46, "650 nm": 48}, "permittivity_at_633_nm": {"ε1": 1.8, "ε2": 12}, "dip_in_reflectance": {"wavelength_nm": 470, "reflectance_percent": 35}, "interband_ε2": {"0.5 eV": 50, "0.75 eV": 41, "1 eV": 22, "1.25 eV": 14, "1.5 eV": 15, "2 eV": 12, "3 eV": 10, "5 eV": 11}, "colour_CIELAB": {"L*": 69, "a*": 4, "b*": 6, "C*": 7}, "sunlight_absorbed_by_an_opaque_piece_percent": 47, "daylight_through_a_10_nm_film_percent": 37, "width_of_hyperbolic_range_eV": 0.0, "absorption_of_a_small_sphere_in_water_um2_per_um3": {"400 to 700 nm": 16, "700 to 1350 nm": 7.1}, "mean_interband_ε2_from_800_to_2500_nm": 27}, "ground_state": {"method": "r²SCAN", "program": "dft", "energy_above_hull_meV_per_atom": 80, "magnetic_order": "none"}, "notes_on_the_results": {"notes": ["The free electrons' plasma energy is 4.28 eV (2.1 along a, 4.9 along b and 5.1 along c). The plasmon is given for light polarised along c, where the crystal conducts best. That polarisation's ε₁ first rises through zero at 2.05 eV, but with an ε₂ of 8.7 that is too damped to count as a plasmon. The lowest zero that is sharp, or has little loss, is the plasmon at 21.16 eV.", "Up to 8 eV, the mean ε₂ of the transitions between bands has a local peak of 14 at 3.5 eV. For light polarised along c, the ε₂ of the transitions between bands is already over 1 at 0.3 eV, the lowest energy that is looked at, so no onset is given. A clear window, in which it stays under 1 just above the plasmon, is looked for only where the plasmon lies under 5 eV.", "At 633 nm, by axis, ε is 8.9 + 19i along a, −2.1 + 9.1i along b and −1.6 + 9.4i along c. Depending on the polarisation, it reflects 48% along a, 46% along b and 45% along c, a contrast of 3 points.", "Between 0.5 and 5 eV, a small sphere of it in water absorbs with its most prominent peak at 2.03 eV, where its cross-section for each volume is 18 μm² per μm³ and ε is −0.73 + 8.6i for the polarisation that absorbs most. By 5 eV that cross-section has risen further, to 36. The sphere's plasmon needs ε₁ near −3.5 and a small ε₂.", "From 0.34 eV to 2.07 eV, ε₁ is negative for one polarisation and positive for another, and that is the widest of several such stretches. But to count as hyperbolic it has to be larger in size than ε₂ in both, and no such range is 0.05 eV wide. Within that stretch it comes nearest at 0.64 eV, where ε is 22 + 36i along a, −66 + 61i along b and −63 + 57i along c."]}, "run_times": {"this_property": ["r²SCAN single point with independent-particle optics (12 atoms, 320 k-points, 80-point k-mesh for the optics, 126 bands, k·p interpolation between the k-points): 91 s on 4 vCPUs (Intel Xeon)."]}}